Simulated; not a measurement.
{"formula": "SmRh2Sn4", "space_group": "Pnma", "property": "relaxed structure and formation energy", "method": {"name": "r²SCAN", "program": "our DFT code", "known_error": "On compounds of trivalent lanthanides with 4f in the core in our tests, it missed measured volumes by 1.5% and five formation enthalpies by 0.1 eV per atom on average. Its competing phases and elements may have used any of our builds. Put on one zero, their energies agreed within 0.13 meV per atom in nine of ten, but about one magnetic run in fifty ended in another state."}, "notes": ["A learned potential took the relaxation's first steps, and DFT finished it. No distortion of lower symmetry was looked for, except any that an order of spins or orbitals brings, so the crystal may be unstable against one.", "The values with spin–orbit coupling rest on a further run, with no atom moved. All the others leave it out. The coupling's change in the states at the Fermi level is from a coarse mesh of k-points, which in our tests left it up to 0.06 per eV per atom off.", "The hull is built from a list of measured and predicted phases of these elements, in the same method. Most of those were relaxed by a learned potential and then loosely by DFT, which in a few left the potential's cell as it was.", "The states at the Fermi level are averaged over about 0.1 eV.", "A label such as Rh1 counts that element's sites, in the structure's order.", "Our list of phases has no other structure of this formula, so none was compared.", "Sm is calculated as trivalent, with its 4f electrons held in the core, so their moment and levels are left out. Its PAW file is pslibrary's, regenerated with an added f projector that was set by agreement with VASP.", "Holding 4f in the core leaves false steps in formation energy from one lanthanide to the next. The energy above the hull mostly cancels these steps. r²SCAN puts grey tin, the reference for Sn, about 0.1 eV per atom too far below white tin, the metal (against the real difference in Mehl et al., arXiv:2010.07168). So a metal's formation energy can be about 0.1 eV too high for each Sn atom, as our fit to measured intermetallics also finds, with a wide scatter. That changes its energy above the hull only where elemental Sn is a competing phase. A frozen 4f shell overstates the lanthanides' contraction.", "Its values with spin–orbit coupling are our DFT code's without it, plus the changes that VASP finds in r²SCAN, since our DFT code can't add it with our PAW files that hold 4f electrons in the core."], "structure": {"cell": {"a": 18.411, "b": 4.454, "c": 7.225}, "sites": [["Sm", "4c", 0.1422, 0.25, 0.004], ["Rh", "4c", 0.213, 0.25, 0.5189], ["Rh", "4c", 0.4658, 0.25, 0.7519], ["Sn", "4c", 0.0668, 0.25, 0.4765], ["Sn", "4c", 0.3047, 0.25, 0.2257], ["Sn", "4c", 0.3184, 0.25, 0.8041], ["Sn", "4c", 0.4676, 0.25, 0.3702]], "relaxed_in": "r²SCAN", "before_relaxation": {"source": "a calculated one from the Materials Project", "space_group": "Pnma", "cell": {"a": 18.59, "b": 4.516, "c": 7.238}, "sites": [["Sm", "4c", 0.1424, 0.25, 0.0013], ["Rh", "4c", 0.2142, 0.25, 0.5185], ["Rh", "4c", 0.4647, 0.25, 0.749], ["Sn", "4c", 0.0678, 0.25, 0.4829], ["Sn", "4c", 0.3059, 0.25, 0.223], ["Sn", "4c", 0.318, 0.25, 0.802], ["Sn", "4c", 0.4681, 0.25, 0.3658]]}}, "values": {"formation_energy_eV_per_atom": -0.653, "energy_above_hull_meV_per_atom": 0, "band_gap_eV": 0.0, "states_at_fermi_level_per_eV_per_atom": 0.28, "unenhanced_sommerfeld_coefficient_mJ_per_K2_per_mol_of_atoms": 0.67, "density_g_per_cm3": 9.32, "volume_Å3_per_atom": 21.16, "magnetic_order_without_4f_moments": "none", "formation_energy_with_spin_orbit_eV_per_atom": -0.648, "band_gap_with_spin_orbit_eV": 0.0, "states_at_fermi_level_with_spin_orbit_per_eV_per_atom": 0.28, "dimensions_of_bonding": 3, "is_polar": false, "nearest_neighbours_Å": {"Rh–Sn": 2.69, "Sm–Sn": 3.16}, "neighbours": {"Sm": "10 Sn at 3.16 to 3.69 Å and 4 Rh (2 at 3.47 and 2 at 3.48 Å) [1 more Sn at 4.06 Å]", "Rh1 and Rh2": "7 Sn at 2.69 to 2.83 Å and 2 Sm at 3.47 to 3.48 Å", "Sn1": "4 Rh (1 at 2.70, 1 at 2.71 and 2 at 2.82 Å), 9 Sn at 3.10 to 3.72 Å and 1 Sm at 3.69 Å [1 more Sm at 4.06 Å]", "Sn2 and Sn4": "3 Rh at 2.69 to 2.76 Å, 4 Sn at 3.06 to 3.23 Å and 3 Sm at 3.16 to 3.39 Å", "Sn3": "4 Rh (1 at 2.74, 2 at 2.78 and 1 at 2.83 Å), 5 Sn (1 at 3.06, 2 at 3.23 and 2 at 3.31 Å) and 3 Sm (2 at 3.19 and 1 at 3.55 Å)"}, "lowest_mixture_of_other_formulas": [{"formula": "Sm5Rh8Sn15", "space_group": "Pm", "share_of_atoms": 0.714, "formation_energy_eV_per_atom": -0.721, "structure_is_by_analogy": true}, {"formula": "RhSn2", "space_group": "Fm-3m", "share_of_atoms": 0.184, "formation_energy_eV_per_atom": -0.407, "structure_is_by_analogy": true}, {"formula": "Sm3Rh4Sn13", "space_group": "Pm-3n", "share_of_atoms": 0.102, "formation_energy_eV_per_atom": -0.568, "structure_is_from": "the Materials Project"}], "energy_above_that_mixture_meV_per_atom": -5}, "notes_on_the_results": {"notes": ["The formation energy is relative to rhombohedral Sm, fcc Rh and grey Sn.", "The relaxed crystal is itself among the listed phases, one from the Materials Project, and the Materials Project or the COD lists a sample in its space group.", "No lower state came from starting with parallel spins."]}, "run_times": {"relaxation_and_ground_state": ["The learned potential PET-OMat, first guess at the structure, which DFT may not use (28 atoms): 7 s on 4 vCPUs (AMD EPYC).", "Our DFT code, r²SCAN single point (28 atoms, 16 k-points, spin-polarised): 48 s on 4 vCPUs (AMD EPYC).", "Our DFT code, r²SCAN single point, 4 runs (28 atoms): from 14 s (56 k-points, light settings) to 24 s (160 k-points) on 16 vCPUs (AMD EPYC), summing to 77 s.", "Our DFT code, r²SCAN relaxation (28 atoms, 60 k-points, 6 steps): 28 s on 16 vCPUs (AMD EPYC).", "Our DFT code, r²SCAN single point with band energies (28 atoms, 100 k-points, bands at 108 k-points): 72 s on 16 vCPUs (AMD EPYC)."]}}